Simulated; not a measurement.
{"formula": "RbNaTiO3", "space_group": "C2/c", "property": "Seebeck coefficient against doping and temperature", "of": {"carriers": "electrons"}, "method": {"name": "Boltzmann equation at a constant relaxation time, on HSE06's bands with spin–orbit coupling, as our own script fitted them to its levels and r²SCAN's", "program": "The DFT code and BoltzTraP2 26.3.1", "known_error": "In our only tests with gaps over 1 eV in r²SCAN, on three oxides and TiCoSb, whose gaps reach 2.2 eV, it fell short of all 14 measured coefficients, typically by a third."}, "notes": ["BoltzTraP2 interpolated the bands from 291 k-points that symmetry leaves distinct, and misses further points near the edges by about 2 meV.", "Each mass is that of one parabolic band with as many electrons and the same conductivity or Seebeck coefficient.", "While one sign of carrier conducts, the coefficient depends on how the relaxation time changes with energy, and not on its length. The second set of values has scattering in proportion to the density of states, which in doped crystals missed measurements by more, nearly always falling short, and sometimes had the wrong sign.", "The highest power factor is sought among the dopings of 10¹⁷ to 10²¹ per cm³ that give the coefficient the carriers' own sign, and leave the Fermi level within 0.5 eV of the gap.", "Doping only moves the Fermi level in the static crystal's bands, which is crude at 10²¹ per cm³. Phonon drag and polarons are left out, and whether the crystal can be so doped or so heated isn't calculated.", "The remaining notes are on the crystal's structure and ground state.", "In a wide-gap oxide of Ti, V, Nb, Ta, Mo or W, the gap in r²SCAN is typically 0 to 15% below the measured edge of absorption, by our tests."], "caution": "Some of these results are doubtful; see the notes after them.", "structure": {"cell": {"a": 5.879, "b": 10.965, "c": 5.54, "beta": 92.3}, "sites": [["Rb", "4e", 0, 0.2326, 0.25], ["Na", "4e", 0, 0.9244, 0.25], ["Ti", "4e", 0, 0.5517, 0.25], ["O", "4e", 0, 0.7118, 0.25], ["O", "8f", 0.2146, 0.4924, 0.4985]], "relaxed_in": "r²SCAN", "starting_structure": "a calculated one from the Materials Project"}, "values": {"net_doping_per_cm3": [1e+18, 1e+19, 1e+20, 1e+21], "seebeck_coefficient_microvolt_per_K": {"300 K": [-590, -393, -207, -76], "600 K": [-694, -496, -302, -128], "900 K": [-743, -544, -347, -158]}, "seebeck_coefficient_with_scattering_by_density_of_states_microvolt_per_K": {"300 K": [-516, -320, -138, -30], "600 K": [-620, -423, -230, -79], "900 K": [-685, -486, -291, -120]}, "seebeck_coefficient_by_axis_microvolt_per_K": {"best conducting": {"300 K": [-600, -404, -219, -89], "600 K": [-713, -515, -320, -145], "900 K": [-761, -563, -366, -175]}, "second": {"300 K": [-582, -385, -199, -54], "600 K": [-667, -469, -273, -86], "900 K": [-703, -505, -307, -109]}, "third": {"300 K": [-556, -359, -168, -8], "600 K": [-628, -430, -233, -41], "900 K": [-666, -468, -269, -69]}}, "conductivity_over_relaxation_time_1e18_per_ohm_m_s": {"300 K": [0.015, 0.14, 1.4, 11], "600 K": [0.012, 0.12, 1.1, 9.4], "900 K": [0.0095, 0.095, 0.94, 8.2]}, "conductivity_over_relaxation_time_by_axis_1e18_per_ohm_m_s": {"best conducting": {"300 K": [0.025, 0.25, 2.5, 22], "600 K": [0.023, 0.23, 2.2, 21], "900 K": [0.021, 0.21, 2.0, 19]}, "second": {"300 K": [0.013, 0.13, 1.2, 8.2], "600 K": [0.0091, 0.091, 0.87, 6.1], "900 K": [0.0064, 0.064, 0.62, 4.6]}, "third": {"300 K": [0.0053, 0.052, 0.46, 1.7], "600 K": [0.0028, 0.028, 0.26, 1.3], "900 K": [0.0016, 0.016, 0.15, 0.92]}}, "fermi_level_above_the_conduction_band_bottom_eV": {"300 K": [-0.11, -0.05, 0.02, 0.13], "600 K": [-0.29, -0.17, -0.04, 0.11], "900 K": [-0.49, -0.31, -0.13, 0.08]}, "conductivity_mass_in_electron_masses": {"300 K": [1.9, 1.9, 2.0, 2.6], "600 K": [2.4, 2.4, 2.5, 3.0], "900 K": [3.0, 3.0, 3.0, 3.4]}, "seebeck_mass_in_electron_masses": {"300 K": [2.1, 2.1, 2.2, 2.6], "600 K": [2.4, 2.4, 2.4, 2.4], "900 K": [2.3, 2.3, 2.3, 2.2]}, "highest_power_factor_over_relaxation_time_1e10_W_per_m_K2_s": {"300 K": 7.1, "600 K": 16, "900 K": 21}, "doping_at_that_power_factor_per_cm3": {"300 K": 4e+20, "600 K": 6e+20, "900 K": 8e+20}, "seebeck_coefficient_at_that_power_factor_microvolt_per_K": {"300 K": -122, "600 K": -159, "900 K": -180}, "gap_of_these_bands_eV": 5.32}, "ground_state": {"method": "r²SCAN", "program": "dft", "energy_above_hull_meV_per_atom": 0, "magnetic_order": "none"}, "notes_on_the_results": {"notes": ["The bands are r²SCAN's, corrected by a fit to HSE06's own levels at 42 k-points. Near the edges the fit misses a point that is left out of it by about 2 meV, on average.", "The bands have a gap of 5.32 eV, against a gap of 4.07 eV in r²SCAN with spin–orbit coupling.", "Within 0.3 eV of their bottom, the conduction bands have minima at Γ (one valley).", "The values without an axis are for grains of all orientations side by side. In so low a symmetry the axes are the conductivity's principal ones, which are found anew at each doping and temperature. It can conduct under 5% as well along the third as it does at best, so the coefficient there is of little use."]}, "run_times": {"this_property": ["r²SCAN+SOC single point with band energies, 5 runs (12 atoms, 60 k-points): from 7 s (bands at 10 k-points) to 24 s (bands at 125 k-points) on 16 vCPUs, summing to 75 s.", "Gaussian-process model of a hybrid's correction to the bands, 3 runs: 2 s each on 4 vCPUs (AMD EPYC), summing to 6 s.", "HSE06+SOC single point with band energies, 2 runs (12 atoms, 3×3×3 k-mesh, light settings): 46 s (bands at 14 k-points) and 57 s (bands at 18 k-points) on 16 vCPUs (AMD EPYC).", "BoltzTraP2, band interpolation and Boltzmann transport (12 atoms, 11 bands, 291 irreducible k-points): 7 s on 4 vCPUs (AMD EPYC).", "BoltzTraP2, band interpolation and search for valleys (12 atoms, 11 bands, 291 irreducible k-points): 2 s on 4 vCPUs (AMD EPYC).", "Together these used 48 vCPU-minutes."]}}